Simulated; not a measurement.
{"series": "A molecule breaks one of a surface atom's bonds (the etchant: HF; the proton's relay: none; the atom's end groups: F; the atom's bonds to the solid: 3; the kind of bond: one to the solid)", "what_changes": "the surface and its site, and where an atom has unlike bonds the one that breaks", "about": "These values are gathered from the members' own records, and the series may have further members that aren't given here. A pair of members is compared in the methods that have both. The methods disagree on it if two put it in opposite orders, each by more than any stated margin, and it's otherwise too close to tell if one is within that margin. Signs are counted likewise. A percentage is null where the mean size is within the margin. Agreement between methods doesn't show that they're right.", "quantities": [{"quantity": "the barrier from the lowest earlier minimum on the surface to the saddle, in eV", "methods_and_checks": [{"for": ["Si(100)-(2×1), with one F on each dimer atom; site 1; (*Si)₂(*SiF)SiF; bond to *Si (a back bond)", "Si(100)-(2×1), with one F on each dimer atom; site 1; (*Si)₂(*SiF)SiF; bond to *SiF (a dimer bond)", "Si(100)-(2×1), with one H on each dimer atom; site 1; (*Si)₂(*SiH)SiF; bond to *Si (a back bond)", "Si(100)-(2×1), with one H on each dimer atom; site 1; (*Si)₂(*SiH)SiF; bond to *SiH (a dimer bond)", "Si(111), with one F on each top Si atom; site 1; (*Si)₃SiF; bond to *Si (a back bond)", "Si(111), with one H on each top Si atom; site 1; (*Si)₃SiF; bond to *Si (a back bond)", "amorphous SiO₂ with 4.1 OH per nm²; site 1; (*O)₃SiF; bond to *O (a back bond)", "amorphous SiO₂ with 4.1 OH per nm²; site 3; (*O)₃SiF; bond to *O (a back bond)", "α-cristobalite SiO₂(101) with 4.9 single silanols per nm²; site 1; (*O)₃SiF; bond to *O (a back bond)", "β-Si₃N₄(0001) with 6.0 NH₂ and 6.0 NH per nm²; site 1; (*N)₂(*NH)SiF; bond to *N (a back bond)", "β-Si₃N₄(0001) with 6.0 NH₂ and 6.0 NH per nm²; site 1; (*N)₂(*NH)SiF; bond to *NH (a back bond)"], "about": "Plane-wave PAW DFT on slabs in the DFT code, with no zero-point terms. A learned potential proposed the structures, r²SCAN+rVV10 converged them, and any other method is a single point on those. Where 17 saddles from the same search were set against experiments, mostly for small molecules on silicon and metals, r²SCAN+rVV10's energy from the gas was off by 0.38 eV on average (70% of their mean size), and too low in 16. Against seven measured activation energies of eliminations from silanes, halodisilanes and germanes in the gas, r²SCAN+rVV10 with zero-point terms was off by 0.18 eV on average (8%), and missed our mark on the changes between like reactions (0.28 eV off, or about 100% of their mean size). On those molecules ωB97M-V (7%) and CCSD(T) (5%) met our marks. The highest step of one atom's removal didn't predict the measured activation energies of eight whole etches of Si and SiO₂, and missed our mark. Three of those, all by halogens or their atoms, had a stage for which no path to a stable product was found, and the other five were off by 0.8 eV on average (about 80%). RPBE has no dispersion term, so can put a state that dispersion binds, as it does a large adsorbed molecule, far too high. The methods' agreement is therefore also counted without it. A value “on a cluster” is a hybrid's on the slab, corrected to the named method on a cluster that is cut from it, and so isn't independent of that hybrid's."}, {"for": ["Si₀.₅Ge₀.₅(100)-(2×1), with one F on each dimer atom; site 1; (*Ge)₂(*SiF)GeF; bond to *Ge (a back bond)", "Si₀.₅Ge₀.₅(100)-(2×1), with one F on each dimer atom; site 1; (*Ge)₂(*SiF)GeF; bond to *SiF (a dimer bond)", "Si₀.₅Ge₀.₅(100)-(2×1), with one F on each dimer atom; site 2; (*Ge)(*GeF)(*Si)SiF; bond to *GeF (a dimer bond)", "Si₀.₅Ge₀.₅(100)-(2×1), with one F on each dimer atom; site 3; (*Si)₂(*SiF)GeF; bond to *Si (a back bond)", "Si₀.₅Ge₀.₅(100)-(2×1), with one F on each dimer atom; site 3; (*Si)₂(*SiF)GeF; bond to *SiF (a dimer bond)", "Si₀.₅Ge₀.₅(100)-(2×1), with one F on each dimer atom; site 4; (*Ge)₂(*GeF)SiF; bond to *GeF (a dimer bond)", "Si₀.₅Ge₀.₅(100)-(2×1), with one H on each dimer atom; site 1; (*Ge)₂(*SiH)GeF; bond to *Ge (a back bond)", "Si₀.₅Ge₀.₅(100)-(2×1), with one H on each dimer atom; site 1; (*Ge)₂(*SiH)GeF; bond to *SiH (a dimer bond)", "Si₀.₅Ge₀.₅(100)-(2×1), with one H on each dimer atom; site 2; (*Ge)(*GeH)(*Si)SiF; bond to *GeH (a dimer bond)", "Si₀.₅Ge₀.₅(100)-(2×1), with one H on each dimer atom; site 3; (*Si)₂(*SiH)GeF; bond to *Si (a back bond)", "Si₀.₅Ge₀.₅(100)-(2×1), with one H on each dimer atom; site 3; (*Si)₂(*SiH)GeF; bond to *SiH (a dimer bond)", "Si₀.₅Ge₀.₅(100)-(2×1), with one H on each dimer atom; site 4; (*Ge)₂(*GeH)SiF; bond to *GeH (a dimer bond)"], "about": "Plane-wave PAW DFT on slabs in the DFT code, with no zero-point terms. A learned potential proposed the structures, r²SCAN+rVV10 converged them, and any other method is a single point on those. Where 17 saddles from the same search were set against experiments, mostly for small molecules on silicon and metals, r²SCAN+rVV10's energy from the gas was off by 0.38 eV on average (70% of their mean size), and too low in 16. Against seven measured activation energies of eliminations from silanes, halodisilanes and germanes in the gas, r²SCAN+rVV10 with zero-point terms was off by 0.18 eV on average (8%), and missed our mark on the changes between like reactions (0.28 eV off, or about 100% of their mean size). On those molecules ωB97M-V (7%) and CCSD(T) (5%) met our marks. The highest step of one atom's removal didn't predict the measured activation energies of eight whole etches of Si and SiO₂, and missed our mark. Three of those, all by halogens or their atoms, had a stage for which no path to a stable product was found, and the other five were off by 0.8 eV on average (about 80%). RPBE has no dispersion term, so can put a state that dispersion binds, as it does a large adsorbed molecule, far too high. The methods' agreement is therefore also counted without it."}], "members": [{"member": "Si(100)-(2×1), with one F on each dimer atom; site 1; (*Si)₂(*SiF)SiF; bond to *Si (a back bond)", "r²SCAN+rVV10": 1.54, "CCSD(T) on a cluster": 1.85, "HSE06-D3(BJ)": 1.66, "rev-vdW-DF2": 1.48, "RPBE": 1.54, "ωB97M-V": 1.73}, {"member": "Si(100)-(2×1), with one F on each dimer atom; site 1; (*Si)₂(*SiF)SiF; bond to *SiF (a dimer bond)", "r²SCAN+rVV10": 1.55, "CCSD(T) on a cluster": 1.82, "HSE06-D3(BJ)": 1.59, "rev-vdW-DF2": 1.45, "RPBE": 1.5, "ωB97M-V": 1.67}, {"member": "Si(100)-(2×1), with one H on each dimer atom; site 1; (*Si)₂(*SiH)SiF; bond to *Si (a back bond)", "note": "Its own record lists a doubt.", "r²SCAN+rVV10": 1.56, "CCSD(T) on a cluster": 1.91, "HSE06-D3(BJ)": 1.72, "rev-vdW-DF2": 1.51, "RPBE": 1.59, "ωB97M-V": 1.79}, {"member": "Si(100)-(2×1), with one H on each dimer atom; site 1; (*Si)₂(*SiH)SiF; bond to *SiH (a dimer bond)", "note": "Its own record lists a doubt.", "r²SCAN+rVV10": 1.46, "CCSD(T) on a cluster": 1.74, "HSE06-D3(BJ)": 1.55, "rev-vdW-DF2": 1.4, "RPBE": 1.48, "ωB97M-V": 1.61}, {"member": "Si(111), with one F on each top Si atom; site 1; (*Si)₃SiF; bond to *Si (a back bond)", "note": "Its own record lists a doubt.", "r²SCAN+rVV10": 1.57, "CCSD(T) on a cluster": 1.91, "HSE06-D3(BJ)": 1.75, "rev-vdW-DF2": 1.56, "RPBE": 1.76, "ωB97M-V": 1.76}, {"member": "Si(111), with one H on each top Si atom; site 1; (*Si)₃SiF; bond to *Si (a back bond)", "r²SCAN+rVV10": 1.75, "CCSD(T) on a cluster": 2.16, "HSE06-D3(BJ)": 1.99, "rev-vdW-DF2": 1.75, "RPBE": 1.98, "ωB97M-V": 2.0}, {"member": "Si₀.₅Ge₀.₅(100)-(2×1), with one F on each dimer atom; site 1; (*Ge)₂(*SiF)GeF; bond to *Ge (a back bond)", "note": "Its own record lists a doubt.", "r²SCAN+rVV10": 1.69, "HSE06-D3(BJ)": 1.84, "rev-vdW-DF2": 1.61, "RPBE": 1.63, "ωB97M-V": 1.9}, {"member": "Si₀.₅Ge₀.₅(100)-(2×1), with one F on each dimer atom; site 1; (*Ge)₂(*SiF)GeF; bond to *SiF (a dimer bond)", "note": "Its own record lists a doubt.", "r²SCAN+rVV10": 1.69, "HSE06-D3(BJ)": 1.72, "rev-vdW-DF2": 1.54, "RPBE": 1.56, "ωB97M-V": 1.85}, {"member": "Si₀.₅Ge₀.₅(100)-(2×1), with one F on each dimer atom; site 2; (*Ge)(*GeF)(*Si)SiF; bond to *GeF (a dimer bond)", "note": "Other bonds changed too, so its value isn't this step's."}, {"member": "Si₀.₅Ge₀.₅(100)-(2×1), with one F on each dimer atom; site 3; (*Si)₂(*SiF)GeF; bond to *Si (a back bond)", "note": "Its own record lists a doubt.", "r²SCAN+rVV10": 1.81, "HSE06-D3(BJ)": 1.94, "rev-vdW-DF2": 1.73, "RPBE": 1.74, "ωB97M-V": 2.05}, {"member": "Si₀.₅Ge₀.₅(100)-(2×1), with one F on each dimer atom; site 3; (*Si)₂(*SiF)GeF; bond to *SiF (a dimer bond)", "note": "Its own record lists a doubt.", "r²SCAN+rVV10": 1.69, "HSE06-D3(BJ)": 1.72, "rev-vdW-DF2": 1.54, "RPBE": 1.56, "ωB97M-V": 1.86}, {"member": "Si₀.₅Ge₀.₅(100)-(2×1), with one F on each dimer atom; site 4; (*Ge)₂(*GeF)SiF; bond to *GeF (a dimer bond)", "note": "Other bonds changed too, so its value isn't this step's."}, {"member": "Si₀.₅Ge₀.₅(100)-(2×1), with one H on each dimer atom; site 1; (*Ge)₂(*SiH)GeF; bond to *Ge (a back bond)", "note": "Its own record lists a doubt.", "r²SCAN+rVV10": 1.7, "HSE06-D3(BJ)": 1.87, "rev-vdW-DF2": 1.62, "RPBE": 1.68, "ωB97M-V": 1.93}, {"member": "Si₀.₅Ge₀.₅(100)-(2×1), with one H on each dimer atom; site 1; (*Ge)₂(*SiH)GeF; bond to *SiH (a dimer bond)", "note": "Its own record lists a doubt.", "r²SCAN+rVV10": 1.6, "HSE06-D3(BJ)": 1.66, "rev-vdW-DF2": 1.49, "RPBE": 1.53, "ωB97M-V": 1.8}, {"member": "Si₀.₅Ge₀.₅(100)-(2×1), with one H on each dimer atom; site 2; (*Ge)(*GeH)(*Si)SiF; bond to *GeH (a dimer bond)", "note": "Its own record lists a doubt.", "r²SCAN+rVV10": 1.37, "HSE06-D3(BJ)": 1.47, "rev-vdW-DF2": 1.29, "RPBE": 1.37, "ωB97M-V": 1.52}, {"member": "Si₀.₅Ge₀.₅(100)-(2×1), with one H on each dimer atom; site 3; (*Si)₂(*SiH)GeF; bond to *Si (a back bond)", "note": "Its own record lists a doubt.", "r²SCAN+rVV10": 1.82, "HSE06-D3(BJ)": 1.98, "rev-vdW-DF2": 1.75, "RPBE": 1.78, "ωB97M-V": 2.07}, {"member": "Si₀.₅Ge₀.₅(100)-(2×1), with one H on each dimer atom; site 3; (*Si)₂(*SiH)GeF; bond to *SiH (a dimer bond)", "note": "Its own record lists a doubt.", "r²SCAN+rVV10": 1.64, "HSE06-D3(BJ)": 1.7, "rev-vdW-DF2": 1.53, "RPBE": 1.57, "ωB97M-V": 1.83}, {"member": "Si₀.₅Ge₀.₅(100)-(2×1), with one H on each dimer atom; site 4; (*Ge)₂(*GeH)SiF; bond to *GeH (a dimer bond)", "note": "Its own record lists a doubt.", "r²SCAN+rVV10": 1.37, "HSE06-D3(BJ)": 1.47, "rev-vdW-DF2": 1.3, "RPBE": 1.39, "ωB97M-V": 1.51}, {"member": "amorphous SiO₂ with 4.1 OH per nm²; site 1; (*O)₃SiF; bond to *O (a back bond)", "note": "Its own record lists a doubt. It counts from a form of the surface 0.24 eV below the prepared one.", "r²SCAN+rVV10": 1.4, "CCSD(T) on a cluster": 1.5, "HSE06-D3(BJ)": 1.43, "rev-vdW-DF2": 1.32, "RPBE": 1.33, "ωB97M-V": 1.42}, {"member": "amorphous SiO₂ with 4.1 OH per nm²; site 3; (*O)₃SiF; bond to *O (a back bond)", "note": "Its own record lists a doubt.", "r²SCAN+rVV10": 1.29, "CCSD(T) on a cluster": 1.44, "HSE06-D3(BJ)": 1.31, "rev-vdW-DF2": 1.19, "RPBE": 1.16, "ωB97M-V": 1.34}, {"member": "α-cristobalite SiO₂(101) with 4.9 single silanols per nm²; site 1; (*O)₃SiF; bond to *O (a back bond)", "r²SCAN+rVV10": 1.52, "CCSD(T) on a cluster": 1.71, "HSE06-D3(BJ)": 1.61, "rev-vdW-DF2": 1.5, "RPBE": 1.59, "ωB97M-V": 1.6}, {"member": "β-Si₃N₄(0001) with 6.0 NH₂ and 6.0 NH per nm²; site 1; (*N)₂(*NH)SiF; bond to *N (a back bond)", "note": "Its own record lists a doubt.", "r²SCAN+rVV10": 1.31, "CCSD(T) on a cluster": 1.34, "HSE06-D3(BJ)": 1.41, "rev-vdW-DF2": 1.32, "RPBE": 1.44, "ωB97M-V": 1.26}, {"member": "β-Si₃N₄(0001) with 6.0 NH₂ and 6.0 NH per nm²; site 1; (*N)₂(*NH)SiF; bond to *NH (a back bond)", "note": "Its own record lists a doubt. The bond may stay as a dative one, so this is an addition across it.", "r²SCAN+rVV10": 1.38, "CCSD(T) on a cluster": 1.46, "HSE06-D3(BJ)": 1.46, "rev-vdW-DF2": 1.38, "RPBE": 1.59, "ωB97M-V": 1.36}], "agreement": {"margin": 0.03, "all methods but CCSD(T) on a cluster and RPBE": {"on_each_member's_sign": {"agree": 21, "disagree": 0}, "on_each_pair's_order": {"agree": 165, "disagree": 9, "too_close_to_tell": 36}}, "all methods": {"on_each_member's_sign": {"agree": 21, "disagree": 0}, "on_each_pair's_order": {"agree": 144, "disagree": 23, "too_close_to_tell": 43}}, "HSE06-D3(BJ) against r²SCAN+rVV10": {"on_each_member's_sign": {"agree": 21, "disagree": 0}, "on_each_pair's_order": {"agree": 174, "disagree": 3, "too_close_to_tell": 33}, "mean_difference": 0.102, "mean_absolute_difference_as_percent_of_the_mean_size": 6.5, "mean_absolute_difference_in_changes_between_members_as_percent_of_their_mean_size": 36.1}, "rev-vdW-DF2 against r²SCAN+rVV10": {"on_each_member's_sign": {"agree": 21, "disagree": 0}, "on_each_pair's_order": {"agree": 168, "disagree": 0, "too_close_to_tell": 42}, "mean_difference": -0.069, "mean_absolute_difference_as_percent_of_the_mean_size": 4.5, "mean_absolute_difference_in_changes_between_members_as_percent_of_their_mean_size": 27.3}, "ωB97M-V against r²SCAN+rVV10": {"on_each_member's_sign": {"agree": 21, "disagree": 0}, "on_each_pair's_order": {"agree": 181, "disagree": 0, "too_close_to_tell": 29}, "mean_difference": 0.15, "mean_absolute_difference_as_percent_of_the_mean_size": 10.1, "mean_absolute_difference_in_changes_between_members_as_percent_of_their_mean_size": 51.7}, "RPBE against r²SCAN+rVV10": {"on_each_member's_sign": {"agree": 21, "disagree": 0}, "on_each_pair's_order": {"agree": 147, "disagree": 16, "too_close_to_tell": 47}, "mean_difference": 0.00286, "mean_absolute_difference_as_percent_of_the_mean_size": 5.3, "mean_absolute_difference_in_changes_between_members_as_percent_of_their_mean_size": 63.9}, "CCSD(T) on a cluster against r²SCAN+rVV10": {"on_each_member's_sign": {"agree": 11, "disagree": 0}, "on_each_pair's_order": {"agree": 43, "disagree": 0, "too_close_to_tell": 12}, "mean_difference": 0.228, "mean_absolute_difference_as_percent_of_the_mean_size": 15.4, "mean_absolute_difference_in_changes_between_members_as_percent_of_their_mean_size": 96.5}}}, {"quantity": "the largest rise on the whole way from the reactants to the products, any desorption included, in eV", "methods_and_checks": [{"for": ["Si(100)-(2×1), with one F on each dimer atom; site 1; (*Si)₂(*SiF)SiF; bond to *Si (a back bond)", "Si(100)-(2×1), with one F on each dimer atom; site 1; (*Si)₂(*SiF)SiF; bond to *SiF (a dimer bond)", "Si(100)-(2×1), with one H on each dimer atom; site 1; (*Si)₂(*SiH)SiF; bond to *Si (a back bond)", "Si(100)-(2×1), with one H on each dimer atom; site 1; (*Si)₂(*SiH)SiF; bond to *SiH (a dimer bond)", "Si(111), with one F on each top Si atom; site 1; (*Si)₃SiF; bond to *Si (a back bond)", "Si(111), with one H on each top Si atom; site 1; (*Si)₃SiF; bond to *Si (a back bond)", "amorphous SiO₂ with 4.1 OH per nm²; site 1; (*O)₃SiF; bond to *O (a back bond)", "amorphous SiO₂ with 4.1 OH per nm²; site 3; (*O)₃SiF; bond to *O (a back bond)", "α-cristobalite SiO₂(101) with 4.9 single silanols per nm²; site 1; (*O)₃SiF; bond to *O (a back bond)", "β-Si₃N₄(0001) with 6.0 NH₂ and 6.0 NH per nm²; site 1; (*N)₂(*NH)SiF; bond to *N (a back bond)", "β-Si₃N₄(0001) with 6.0 NH₂ and 6.0 NH per nm²; site 1; (*N)₂(*NH)SiF; bond to *NH (a back bond)"], "about": "Plane-wave PAW DFT on slabs in the DFT code, with no zero-point terms. A learned potential proposed the structures, r²SCAN+rVV10 converged them, and any other method is a single point on those. Where 17 saddles from the same search were set against experiments, mostly for small molecules on silicon and metals, r²SCAN+rVV10's energy from the gas was off by 0.38 eV on average (70% of their mean size), and too low in 16. Against seven measured activation energies of eliminations from silanes, halodisilanes and germanes in the gas, r²SCAN+rVV10 with zero-point terms was off by 0.18 eV on average (8%), and missed our mark on the changes between like reactions (0.28 eV off, or about 100% of their mean size). On those molecules ωB97M-V (7%) and CCSD(T) (5%) met our marks. The highest step of one atom's removal didn't predict the measured activation energies of eight whole etches of Si and SiO₂, and missed our mark. Three of those, all by halogens or their atoms, had a stage for which no path to a stable product was found, and the other five were off by 0.8 eV on average (about 80%). RPBE has no dispersion term, so can put a state that dispersion binds, as it does a large adsorbed molecule, far too high. The methods' agreement is therefore also counted without it. A value “on a cluster” is a hybrid's on the slab, corrected to the named method on a cluster that is cut from it, and so isn't independent of that hybrid's."}, {"for": ["Si₀.₅Ge₀.₅(100)-(2×1), with one F on each dimer atom; site 1; (*Ge)₂(*SiF)GeF; bond to *Ge (a back bond)", "Si₀.₅Ge₀.₅(100)-(2×1), with one F on each dimer atom; site 1; (*Ge)₂(*SiF)GeF; bond to *SiF (a dimer bond)", "Si₀.₅Ge₀.₅(100)-(2×1), with one F on each dimer atom; site 2; (*Ge)(*GeF)(*Si)SiF; bond to *GeF (a dimer bond)", "Si₀.₅Ge₀.₅(100)-(2×1), with one F on each dimer atom; site 3; (*Si)₂(*SiF)GeF; bond to *Si (a back bond)", "Si₀.₅Ge₀.₅(100)-(2×1), with one F on each dimer atom; site 3; (*Si)₂(*SiF)GeF; bond to *SiF (a dimer bond)", "Si₀.₅Ge₀.₅(100)-(2×1), with one F on each dimer atom; site 4; (*Ge)₂(*GeF)SiF; bond to *GeF (a dimer bond)", "Si₀.₅Ge₀.₅(100)-(2×1), with one H on each dimer atom; site 1; (*Ge)₂(*SiH)GeF; bond to *Ge (a back bond)", "Si₀.₅Ge₀.₅(100)-(2×1), with one H on each dimer atom; site 1; (*Ge)₂(*SiH)GeF; bond to *SiH (a dimer bond)", "Si₀.₅Ge₀.₅(100)-(2×1), with one H on each dimer atom; site 2; (*Ge)(*GeH)(*Si)SiF; bond to *GeH (a dimer bond)", "Si₀.₅Ge₀.₅(100)-(2×1), with one H on each dimer atom; site 3; (*Si)₂(*SiH)GeF; bond to *Si (a back bond)", "Si₀.₅Ge₀.₅(100)-(2×1), with one H on each dimer atom; site 3; (*Si)₂(*SiH)GeF; bond to *SiH (a dimer bond)", "Si₀.₅Ge₀.₅(100)-(2×1), with one H on each dimer atom; site 4; (*Ge)₂(*GeH)SiF; bond to *GeH (a dimer bond)"], "about": "Plane-wave PAW DFT on slabs in the DFT code, with no zero-point terms. A learned potential proposed the structures, r²SCAN+rVV10 converged them, and any other method is a single point on those. Where 17 saddles from the same search were set against experiments, mostly for small molecules on silicon and metals, r²SCAN+rVV10's energy from the gas was off by 0.38 eV on average (70% of their mean size), and too low in 16. Against seven measured activation energies of eliminations from silanes, halodisilanes and germanes in the gas, r²SCAN+rVV10 with zero-point terms was off by 0.18 eV on average (8%), and missed our mark on the changes between like reactions (0.28 eV off, or about 100% of their mean size). On those molecules ωB97M-V (7%) and CCSD(T) (5%) met our marks. The highest step of one atom's removal didn't predict the measured activation energies of eight whole etches of Si and SiO₂, and missed our mark. Three of those, all by halogens or their atoms, had a stage for which no path to a stable product was found, and the other five were off by 0.8 eV on average (about 80%). RPBE has no dispersion term, so can put a state that dispersion binds, as it does a large adsorbed molecule, far too high. The methods' agreement is therefore also counted without it."}], "members": [{"member": "Si(100)-(2×1), with one F on each dimer atom; site 1; (*Si)₂(*SiF)SiF; bond to *Si (a back bond)", "r²SCAN+rVV10": 1.54, "CCSD(T) on a cluster": 1.85, "HSE06-D3(BJ)": 1.66, "rev-vdW-DF2": 1.48, "RPBE": 1.54, "ωB97M-V": 1.73}, {"member": "Si(100)-(2×1), with one F on each dimer atom; site 1; (*Si)₂(*SiF)SiF; bond to *SiF (a dimer bond)", "r²SCAN+rVV10": 1.55, "CCSD(T) on a cluster": 1.82, "HSE06-D3(BJ)": 1.59, "rev-vdW-DF2": 1.45, "RPBE": 1.5, "ωB97M-V": 1.67}, {"member": "Si(100)-(2×1), with one H on each dimer atom; site 1; (*Si)₂(*SiH)SiF; bond to *Si (a back bond)", "note": "Its own record lists a doubt.", "r²SCAN+rVV10": 1.56, "CCSD(T) on a cluster": 1.91, "HSE06-D3(BJ)": 1.72, "rev-vdW-DF2": 1.51, "RPBE": 1.59, "ωB97M-V": 1.79}, {"member": "Si(100)-(2×1), with one H on each dimer atom; site 1; (*Si)₂(*SiH)SiF; bond to *SiH (a dimer bond)", "note": "Its own record lists a doubt.", "r²SCAN+rVV10": 1.46, "CCSD(T) on a cluster": 1.74, "HSE06-D3(BJ)": 1.55, "rev-vdW-DF2": 1.4, "RPBE": 1.48, "ωB97M-V": 1.61}, {"member": "Si(111), with one F on each top Si atom; site 1; (*Si)₃SiF; bond to *Si (a back bond)", "note": "Its own record lists a doubt.", "r²SCAN+rVV10": 1.57, "CCSD(T) on a cluster": 1.91, "HSE06-D3(BJ)": 1.75, "rev-vdW-DF2": 1.56, "RPBE": 1.93, "ωB97M-V": 1.76}, {"member": "Si(111), with one H on each top Si atom; site 1; (*Si)₃SiF; bond to *Si (a back bond)", "r²SCAN+rVV10": 1.75, "CCSD(T) on a cluster": 2.16, "HSE06-D3(BJ)": 1.99, "rev-vdW-DF2": 1.75, "RPBE": 1.98, "ωB97M-V": 2.0}, {"member": "Si₀.₅Ge₀.₅(100)-(2×1), with one F on each dimer atom; site 1; (*Ge)₂(*SiF)GeF; bond to *Ge (a back bond)", "note": "Its own record lists a doubt.", "r²SCAN+rVV10": 1.69, "HSE06-D3(BJ)": 1.84, "rev-vdW-DF2": 1.61, "RPBE": 1.63, "ωB97M-V": 1.9}, {"member": "Si₀.₅Ge₀.₅(100)-(2×1), with one F on each dimer atom; site 1; (*Ge)₂(*SiF)GeF; bond to *SiF (a dimer bond)", "note": "Its own record lists a doubt.", "r²SCAN+rVV10": 1.69, "HSE06-D3(BJ)": 1.72, "rev-vdW-DF2": 1.54, "RPBE": 1.56, "ωB97M-V": 1.85}, {"member": "Si₀.₅Ge₀.₅(100)-(2×1), with one F on each dimer atom; site 2; (*Ge)(*GeF)(*Si)SiF; bond to *GeF (a dimer bond)", "note": "Other bonds changed too, so its value isn't this step's."}, {"member": "Si₀.₅Ge₀.₅(100)-(2×1), with one F on each dimer atom; site 3; (*Si)₂(*SiF)GeF; bond to *Si (a back bond)", "note": "Its own record lists a doubt.", "r²SCAN+rVV10": 1.81, "HSE06-D3(BJ)": 1.94, "rev-vdW-DF2": 1.73, "RPBE": 1.74, "ωB97M-V": 2.05}, {"member": "Si₀.₅Ge₀.₅(100)-(2×1), with one F on each dimer atom; site 3; (*Si)₂(*SiF)GeF; bond to *SiF (a dimer bond)", "note": "Its own record lists a doubt.", "r²SCAN+rVV10": 1.69, "HSE06-D3(BJ)": 1.72, "rev-vdW-DF2": 1.54, "RPBE": 1.56, "ωB97M-V": 1.86}, {"member": "Si₀.₅Ge₀.₅(100)-(2×1), with one F on each dimer atom; site 4; (*Ge)₂(*GeF)SiF; bond to *GeF (a dimer bond)", "note": "Other bonds changed too, so its value isn't this step's."}, {"member": "Si₀.₅Ge₀.₅(100)-(2×1), with one H on each dimer atom; site 1; (*Ge)₂(*SiH)GeF; bond to *Ge (a back bond)", "note": "Its own record lists a doubt.", "r²SCAN+rVV10": 1.7, "HSE06-D3(BJ)": 1.87, "rev-vdW-DF2": 1.62, "RPBE": 1.68, "ωB97M-V": 1.93}, {"member": "Si₀.₅Ge₀.₅(100)-(2×1), with one H on each dimer atom; site 1; (*Ge)₂(*SiH)GeF; bond to *SiH (a dimer bond)", "note": "Its own record lists a doubt.", "r²SCAN+rVV10": 1.6, "HSE06-D3(BJ)": 1.66, "rev-vdW-DF2": 1.49, "RPBE": 1.53, "ωB97M-V": 1.8}, {"member": "Si₀.₅Ge₀.₅(100)-(2×1), with one H on each dimer atom; site 2; (*Ge)(*GeH)(*Si)SiF; bond to *GeH (a dimer bond)", "note": "Its own record lists a doubt.", "r²SCAN+rVV10": 1.37, "HSE06-D3(BJ)": 1.47, "rev-vdW-DF2": 1.29, "RPBE": 1.37, "ωB97M-V": 1.52}, {"member": "Si₀.₅Ge₀.₅(100)-(2×1), with one H on each dimer atom; site 3; (*Si)₂(*SiH)GeF; bond to *Si (a back bond)", "note": "Its own record lists a doubt.", "r²SCAN+rVV10": 1.82, "HSE06-D3(BJ)": 1.98, "rev-vdW-DF2": 1.75, "RPBE": 1.78, "ωB97M-V": 2.07}, {"member": "Si₀.₅Ge₀.₅(100)-(2×1), with one H on each dimer atom; site 3; (*Si)₂(*SiH)GeF; bond to *SiH (a dimer bond)", "note": "Its own record lists a doubt.", "r²SCAN+rVV10": 1.64, "HSE06-D3(BJ)": 1.7, "rev-vdW-DF2": 1.53, "RPBE": 1.57, "ωB97M-V": 1.83}, {"member": "Si₀.₅Ge₀.₅(100)-(2×1), with one H on each dimer atom; site 4; (*Ge)₂(*GeH)SiF; bond to *GeH (a dimer bond)", "note": "Its own record lists a doubt.", "r²SCAN+rVV10": 1.37, "HSE06-D3(BJ)": 1.47, "rev-vdW-DF2": 1.3, "RPBE": 1.39, "ωB97M-V": 1.51}, {"member": "amorphous SiO₂ with 4.1 OH per nm²; site 1; (*O)₃SiF; bond to *O (a back bond)", "note": "Its own record lists a doubt. It counts from a form of the surface 0.24 eV below the prepared one.", "r²SCAN+rVV10": 1.4, "CCSD(T) on a cluster": 1.5, "HSE06-D3(BJ)": 1.43, "rev-vdW-DF2": 1.32, "RPBE": 1.33, "ωB97M-V": 1.42}, {"member": "amorphous SiO₂ with 4.1 OH per nm²; site 3; (*O)₃SiF; bond to *O (a back bond)", "note": "Its own record lists a doubt.", "r²SCAN+rVV10": 1.29, "CCSD(T) on a cluster": 1.44, "HSE06-D3(BJ)": 1.31, "rev-vdW-DF2": 1.19, "RPBE": 1.16, "ωB97M-V": 1.34}, {"member": "α-cristobalite SiO₂(101) with 4.9 single silanols per nm²; site 1; (*O)₃SiF; bond to *O (a back bond)", "r²SCAN+rVV10": 1.52, "CCSD(T) on a cluster": 1.71, "HSE06-D3(BJ)": 1.61, "rev-vdW-DF2": 1.5, "RPBE": 1.59, "ωB97M-V": 1.6}, {"member": "β-Si₃N₄(0001) with 6.0 NH₂ and 6.0 NH per nm²; site 1; (*N)₂(*NH)SiF; bond to *N (a back bond)", "note": "Its own record lists a doubt.", "r²SCAN+rVV10": 1.31, "CCSD(T) on a cluster": 1.34, "HSE06-D3(BJ)": 1.41, "rev-vdW-DF2": 1.32, "RPBE": 1.44, "ωB97M-V": 1.26}, {"member": "β-Si₃N₄(0001) with 6.0 NH₂ and 6.0 NH per nm²; site 1; (*N)₂(*NH)SiF; bond to *NH (a back bond)", "note": "Its own record lists a doubt. The bond may stay as a dative one, so this is an addition across it.", "r²SCAN+rVV10": 1.38, "CCSD(T) on a cluster": 1.46, "HSE06-D3(BJ)": 1.46, "rev-vdW-DF2": 1.38, "RPBE": 1.59, "ωB97M-V": 1.36}], "agreement": {"margin": 0.03, "all methods but CCSD(T) on a cluster and RPBE": {"on_each_member's_sign": {"agree": 21, "disagree": 0}, "on_each_pair's_order": {"agree": 165, "disagree": 9, "too_close_to_tell": 36}}, "all methods": {"on_each_member's_sign": {"agree": 21, "disagree": 0}, "on_each_pair's_order": {"agree": 144, "disagree": 25, "too_close_to_tell": 41}}, "HSE06-D3(BJ) against r²SCAN+rVV10": {"on_each_member's_sign": {"agree": 21, "disagree": 0}, "on_each_pair's_order": {"agree": 174, "disagree": 3, "too_close_to_tell": 33}, "mean_difference": 0.102, "mean_absolute_difference_as_percent_of_the_mean_size": 6.5, "mean_absolute_difference_in_changes_between_members_as_percent_of_their_mean_size": 36.1}, "rev-vdW-DF2 against r²SCAN+rVV10": {"on_each_member's_sign": {"agree": 21, "disagree": 0}, "on_each_pair's_order": {"agree": 168, "disagree": 0, "too_close_to_tell": 42}, "mean_difference": -0.069, "mean_absolute_difference_as_percent_of_the_mean_size": 4.5, "mean_absolute_difference_in_changes_between_members_as_percent_of_their_mean_size": 27.3}, "ωB97M-V against r²SCAN+rVV10": {"on_each_member's_sign": {"agree": 21, "disagree": 0}, "on_each_pair's_order": {"agree": 181, "disagree": 0, "too_close_to_tell": 29}, "mean_difference": 0.15, "mean_absolute_difference_as_percent_of_the_mean_size": 10.1, "mean_absolute_difference_in_changes_between_members_as_percent_of_their_mean_size": 51.7}, "RPBE against r²SCAN+rVV10": {"on_each_member's_sign": {"agree": 21, "disagree": 0}, "on_each_pair's_order": {"agree": 147, "disagree": 18, "too_close_to_tell": 45}, "mean_difference": 0.011, "mean_absolute_difference_as_percent_of_the_mean_size": 5.8, "mean_absolute_difference_in_changes_between_members_as_percent_of_their_mean_size": 72.1}, "CCSD(T) on a cluster against r²SCAN+rVV10": {"on_each_member's_sign": {"agree": 11, "disagree": 0}, "on_each_pair's_order": {"agree": 43, "disagree": 0, "too_close_to_tell": 12}, "mean_difference": 0.228, "mean_absolute_difference_as_percent_of_the_mean_size": 15.4, "mean_absolute_difference_in_changes_between_members_as_percent_of_their_mean_size": 96.5}}}, {"quantity": "the saddle's energy from the gas, in eV", "methods_and_checks": [{"for": ["Si(100)-(2×1), with one F on each dimer atom; site 1; (*Si)₂(*SiF)SiF; bond to *Si (a back bond)", "Si(100)-(2×1), with one F on each dimer atom; site 1; (*Si)₂(*SiF)SiF; bond to *SiF (a dimer bond)", "Si(100)-(2×1), with one H on each dimer atom; site 1; (*Si)₂(*SiH)SiF; bond to *Si (a back bond)", "Si(100)-(2×1), with one H on each dimer atom; site 1; (*Si)₂(*SiH)SiF; bond to *SiH (a dimer bond)", "Si(111), with one F on each top Si atom; site 1; (*Si)₃SiF; bond to *Si (a back bond)", "Si(111), with one H on each top Si atom; site 1; (*Si)₃SiF; bond to *Si (a back bond)", "amorphous SiO₂ with 4.1 OH per nm²; site 1; (*O)₃SiF; bond to *O (a back bond)", "amorphous SiO₂ with 4.1 OH per nm²; site 3; (*O)₃SiF; bond to *O (a back bond)", "α-cristobalite SiO₂(101) with 4.9 single silanols per nm²; site 1; (*O)₃SiF; bond to *O (a back bond)", "β-Si₃N₄(0001) with 6.0 NH₂ and 6.0 NH per nm²; site 1; (*N)₂(*NH)SiF; bond to *N (a back bond)", "β-Si₃N₄(0001) with 6.0 NH₂ and 6.0 NH per nm²; site 1; (*N)₂(*NH)SiF; bond to *NH (a back bond)"], "about": "Plane-wave PAW DFT on slabs in the DFT code, with no zero-point terms. A learned potential proposed the structures, r²SCAN+rVV10 converged them, and any other method is a single point on those. Where 17 saddles from the same search were set against experiments, mostly for small molecules on silicon and metals, r²SCAN+rVV10's energy from the gas was off by 0.38 eV on average (70% of their mean size), and too low in 16. Against seven measured activation energies of eliminations from silanes, halodisilanes and germanes in the gas, r²SCAN+rVV10 with zero-point terms was off by 0.18 eV on average (8%), and missed our mark on the changes between like reactions (0.28 eV off, or about 100% of their mean size). On those molecules ωB97M-V (7%) and CCSD(T) (5%) met our marks. The highest step of one atom's removal didn't predict the measured activation energies of eight whole etches of Si and SiO₂, and missed our mark. Three of those, all by halogens or their atoms, had a stage for which no path to a stable product was found, and the other five were off by 0.8 eV on average (about 80%). RPBE has no dispersion term, so can put a state that dispersion binds, as it does a large adsorbed molecule, far too high. The methods' agreement is therefore also counted without it. A value “on a cluster” is a hybrid's on the slab, corrected to the named method on a cluster that is cut from it, and so isn't independent of that hybrid's."}, {"for": ["Si₀.₅Ge₀.₅(100)-(2×1), with one F on each dimer atom; site 1; (*Ge)₂(*SiF)GeF; bond to *Ge (a back bond)", "Si₀.₅Ge₀.₅(100)-(2×1), with one F on each dimer atom; site 1; (*Ge)₂(*SiF)GeF; bond to *SiF (a dimer bond)", "Si₀.₅Ge₀.₅(100)-(2×1), with one F on each dimer atom; site 2; (*Ge)(*GeF)(*Si)SiF; bond to *GeF (a dimer bond)", "Si₀.₅Ge₀.₅(100)-(2×1), with one F on each dimer atom; site 3; (*Si)₂(*SiF)GeF; bond to *Si (a back bond)", "Si₀.₅Ge₀.₅(100)-(2×1), with one F on each dimer atom; site 3; (*Si)₂(*SiF)GeF; bond to *SiF (a dimer bond)", "Si₀.₅Ge₀.₅(100)-(2×1), with one F on each dimer atom; site 4; (*Ge)₂(*GeF)SiF; bond to *GeF (a dimer bond)", "Si₀.₅Ge₀.₅(100)-(2×1), with one H on each dimer atom; site 1; (*Ge)₂(*SiH)GeF; bond to *Ge (a back bond)", "Si₀.₅Ge₀.₅(100)-(2×1), with one H on each dimer atom; site 1; (*Ge)₂(*SiH)GeF; bond to *SiH (a dimer bond)", "Si₀.₅Ge₀.₅(100)-(2×1), with one H on each dimer atom; site 2; (*Ge)(*GeH)(*Si)SiF; bond to *GeH (a dimer bond)", "Si₀.₅Ge₀.₅(100)-(2×1), with one H on each dimer atom; site 3; (*Si)₂(*SiH)GeF; bond to *Si (a back bond)", "Si₀.₅Ge₀.₅(100)-(2×1), with one H on each dimer atom; site 3; (*Si)₂(*SiH)GeF; bond to *SiH (a dimer bond)", "Si₀.₅Ge₀.₅(100)-(2×1), with one H on each dimer atom; site 4; (*Ge)₂(*GeH)SiF; bond to *GeH (a dimer bond)"], "about": "Plane-wave PAW DFT on slabs in the DFT code, with no zero-point terms. A learned potential proposed the structures, r²SCAN+rVV10 converged them, and any other method is a single point on those. Where 17 saddles from the same search were set against experiments, mostly for small molecules on silicon and metals, r²SCAN+rVV10's energy from the gas was off by 0.38 eV on average (70% of their mean size), and too low in 16. Against seven measured activation energies of eliminations from silanes, halodisilanes and germanes in the gas, r²SCAN+rVV10 with zero-point terms was off by 0.18 eV on average (8%), and missed our mark on the changes between like reactions (0.28 eV off, or about 100% of their mean size). On those molecules ωB97M-V (7%) and CCSD(T) (5%) met our marks. The highest step of one atom's removal didn't predict the measured activation energies of eight whole etches of Si and SiO₂, and missed our mark. Three of those, all by halogens or their atoms, had a stage for which no path to a stable product was found, and the other five were off by 0.8 eV on average (about 80%). RPBE has no dispersion term, so can put a state that dispersion binds, as it does a large adsorbed molecule, far too high. The methods' agreement is therefore also counted without it."}], "members": [{"member": "Si(100)-(2×1), with one F on each dimer atom; site 1; (*Si)₂(*SiF)SiF; bond to *Si (a back bond)", "r²SCAN+rVV10": 1.12, "CCSD(T) on a cluster": 1.48, "HSE06-D3(BJ)": 1.34, "rev-vdW-DF2": 1.15, "RPBE": 1.53, "ωB97M-V": 1.32}, {"member": "Si(100)-(2×1), with one F on each dimer atom; site 1; (*Si)₂(*SiF)SiF; bond to *SiF (a dimer bond)", "r²SCAN+rVV10": 1.13, "CCSD(T) on a cluster": 1.43, "HSE06-D3(BJ)": 1.27, "rev-vdW-DF2": 1.11, "RPBE": 1.5, "ωB97M-V": 1.26}, {"member": "Si(100)-(2×1), with one H on each dimer atom; site 1; (*Si)₂(*SiH)SiF; bond to *Si (a back bond)", "note": "Its own record lists a doubt.", "r²SCAN+rVV10": 1.17, "CCSD(T) on a cluster": 1.57, "HSE06-D3(BJ)": 1.39, "rev-vdW-DF2": 1.17, "RPBE": 1.53, "ωB97M-V": 1.41}, {"member": "Si(100)-(2×1), with one H on each dimer atom; site 1; (*Si)₂(*SiH)SiF; bond to *SiH (a dimer bond)", "note": "Its own record lists a doubt.", "r²SCAN+rVV10": 1.08, "CCSD(T) on a cluster": 1.39, "HSE06-D3(BJ)": 1.22, "rev-vdW-DF2": 1.06, "RPBE": 1.42, "ωB97M-V": 1.23}, {"member": "Si(111), with one F on each top Si atom; site 1; (*Si)₃SiF; bond to *Si (a back bond)", "note": "Its own record lists a doubt.", "r²SCAN+rVV10": 1.4, "CCSD(T) on a cluster": 1.8, "HSE06-D3(BJ)": 1.67, "rev-vdW-DF2": 1.47, "RPBE": 1.93, "ωB97M-V": 1.63}, {"member": "Si(111), with one H on each top Si atom; site 1; (*Si)₃SiF; bond to *Si (a back bond)", "r²SCAN+rVV10": 1.46, "CCSD(T) on a cluster": 1.9, "HSE06-D3(BJ)": 1.71, "rev-vdW-DF2": 1.48, "RPBE": 1.89, "ωB97M-V": 1.73}, {"member": "Si₀.₅Ge₀.₅(100)-(2×1), with one F on each dimer atom; site 1; (*Ge)₂(*SiF)GeF; bond to *Ge (a back bond)", "note": "Its own record lists a doubt.", "r²SCAN+rVV10": 1.11, "HSE06-D3(BJ)": 1.38, "rev-vdW-DF2": 1.11, "RPBE": 1.51, "ωB97M-V": 1.34}, {"member": "Si₀.₅Ge₀.₅(100)-(2×1), with one F on each dimer atom; site 1; (*Ge)₂(*SiF)GeF; bond to *SiF (a dimer bond)", "note": "Its own record lists a doubt.", "r²SCAN+rVV10": 1.11, "HSE06-D3(BJ)": 1.25, "rev-vdW-DF2": 1.05, "RPBE": 1.43, "ωB97M-V": 1.29}, {"member": "Si₀.₅Ge₀.₅(100)-(2×1), with one F on each dimer atom; site 2; (*Ge)(*GeF)(*Si)SiF; bond to *GeF (a dimer bond)", "note": "Its own record lists a doubt. A proton is held on the way by the surface's own F, so the surface helps this path as a base or a relay would. The Si–Ge bond parts before saddle 2, as the proton makes a new HF with a Ge atom's F. That saddle, which sets the barrier, is this HF's splitting on Ge. In intermediate 2 that HF is whole and only hydrogen-bonded, so it can leave instead, having moved an F from Ge to Si. ", "r²SCAN+rVV10": 0.38, "HSE06-D3(BJ)": 0.72, "rev-vdW-DF2": 0.35, "RPBE": 0.96, "ωB97M-V": 0.47}, {"member": "Si₀.₅Ge₀.₅(100)-(2×1), with one F on each dimer atom; site 3; (*Si)₂(*SiF)GeF; bond to *Si (a back bond)", "note": "Its own record lists a doubt.", "r²SCAN+rVV10": 1.23, "HSE06-D3(BJ)": 1.48, "rev-vdW-DF2": 1.24, "RPBE": 1.63, "ωB97M-V": 1.48}, {"member": "Si₀.₅Ge₀.₅(100)-(2×1), with one F on each dimer atom; site 3; (*Si)₂(*SiF)GeF; bond to *SiF (a dimer bond)", "note": "Its own record lists a doubt.", "r²SCAN+rVV10": 1.11, "HSE06-D3(BJ)": 1.26, "rev-vdW-DF2": 1.05, "RPBE": 1.45, "ωB97M-V": 1.29}, {"member": "Si₀.₅Ge₀.₅(100)-(2×1), with one F on each dimer atom; site 4; (*Ge)₂(*GeF)SiF; bond to *GeF (a dimer bond)", "note": "Its own record lists a doubt. A proton is held on the way by the surface's own F, so the surface helps this path as a base or a relay would. The Si–Ge bond parts before saddle 2, as the proton makes a new HF with a Ge atom's F. That saddle, which sets the barrier, is this HF's splitting on Ge. In intermediate 2 that HF is whole and only hydrogen-bonded, so it can leave instead, having moved an F from Ge to Si. ", "r²SCAN+rVV10": 0.42, "HSE06-D3(BJ)": 0.76, "rev-vdW-DF2": 0.4, "RPBE": 1.01, "ωB97M-V": 0.51}, {"member": "Si₀.₅Ge₀.₅(100)-(2×1), with one H on each dimer atom; site 1; (*Ge)₂(*SiH)GeF; bond to *Ge (a back bond)", "note": "Its own record lists a doubt.", "r²SCAN+rVV10": 1.15, "HSE06-D3(BJ)": 1.39, "rev-vdW-DF2": 1.12, "RPBE": 1.49, "ωB97M-V": 1.39}, {"member": "Si₀.₅Ge₀.₅(100)-(2×1), with one H on each dimer atom; site 1; (*Ge)₂(*SiH)GeF; bond to *SiH (a dimer bond)", "note": "Its own record lists a doubt.", "r²SCAN+rVV10": 1.05, "HSE06-D3(BJ)": 1.18, "rev-vdW-DF2": 0.99, "RPBE": 1.33, "ωB97M-V": 1.26}, {"member": "Si₀.₅Ge₀.₅(100)-(2×1), with one H on each dimer atom; site 2; (*Ge)(*GeH)(*Si)SiF; bond to *GeH (a dimer bond)", "note": "Its own record lists a doubt.", "r²SCAN+rVV10": 0.99, "HSE06-D3(BJ)": 1.14, "rev-vdW-DF2": 0.96, "RPBE": 1.31, "ωB97M-V": 1.14}, {"member": "Si₀.₅Ge₀.₅(100)-(2×1), with one H on each dimer atom; site 3; (*Si)₂(*SiH)GeF; bond to *Si (a back bond)", "note": "Its own record lists a doubt.", "r²SCAN+rVV10": 1.26, "HSE06-D3(BJ)": 1.49, "rev-vdW-DF2": 1.24, "RPBE": 1.59, "ωB97M-V": 1.52}, {"member": "Si₀.₅Ge₀.₅(100)-(2×1), with one H on each dimer atom; site 3; (*Si)₂(*SiH)GeF; bond to *SiH (a dimer bond)", "note": "Its own record lists a doubt.", "r²SCAN+rVV10": 1.08, "HSE06-D3(BJ)": 1.22, "rev-vdW-DF2": 1.02, "RPBE": 1.37, "ωB97M-V": 1.28}, {"member": "Si₀.₅Ge₀.₅(100)-(2×1), with one H on each dimer atom; site 4; (*Ge)₂(*GeH)SiF; bond to *GeH (a dimer bond)", "note": "Its own record lists a doubt.", "r²SCAN+rVV10": 1.0, "HSE06-D3(BJ)": 1.15, "rev-vdW-DF2": 0.97, "RPBE": 1.32, "ωB97M-V": 1.15}, {"member": "amorphous SiO₂ with 4.1 OH per nm²; site 1; (*O)₃SiF; bond to *O (a back bond)", "note": "Its own record lists a doubt. It counts from a form of the surface 0.24 eV below the prepared one.", "r²SCAN+rVV10": 0.75, "CCSD(T) on a cluster": 1.0, "HSE06-D3(BJ)": 0.9, "rev-vdW-DF2": 0.79, "RPBE": 1.16, "ωB97M-V": 0.88}, {"member": "amorphous SiO₂ with 4.1 OH per nm²; site 3; (*O)₃SiF; bond to *O (a back bond)", "note": "Its own record lists a doubt.", "r²SCAN+rVV10": 0.59, "CCSD(T) on a cluster": 0.84, "HSE06-D3(BJ)": 0.73, "rev-vdW-DF2": 0.6, "RPBE": 0.87, "ωB97M-V": 0.72}, {"member": "α-cristobalite SiO₂(101) with 4.9 single silanols per nm²; site 1; (*O)₃SiF; bond to *O (a back bond)", "r²SCAN+rVV10": 0.85, "CCSD(T) on a cluster": 1.11, "HSE06-D3(BJ)": 0.99, "rev-vdW-DF2": 0.88, "RPBE": 1.23, "ωB97M-V": 0.99}, {"member": "β-Si₃N₄(0001) with 6.0 NH₂ and 6.0 NH per nm²; site 1; (*N)₂(*NH)SiF; bond to *N (a back bond)", "note": "Its own record lists a doubt.", "r²SCAN+rVV10": 0.5, "CCSD(T) on a cluster": 0.71, "HSE06-D3(BJ)": 0.69, "rev-vdW-DF2": 0.58, "RPBE": 1.05, "ωB97M-V": 0.6}, {"member": "β-Si₃N₄(0001) with 6.0 NH₂ and 6.0 NH per nm²; site 1; (*N)₂(*NH)SiF; bond to *NH (a back bond)", "note": "Its own record lists a doubt. The bond may stay as a dative one, so this is an addition across it.", "r²SCAN+rVV10": 0.56, "CCSD(T) on a cluster": 0.82, "HSE06-D3(BJ)": 0.75, "rev-vdW-DF2": 0.64, "RPBE": 1.2, "ωB97M-V": 0.69}], "agreement": {"margin": 0.03, "all methods but CCSD(T) on a cluster and RPBE": {"on_each_member's_sign": {"agree": 23, "disagree": 0}, "on_each_pair's_order": {"agree": 210, "disagree": 3, "too_close_to_tell": 40}}, "all methods": {"on_each_member's_sign": {"agree": 23, "disagree": 0}, "on_each_pair's_order": {"agree": 207, "disagree": 10, "too_close_to_tell": 36}}, "HSE06-D3(BJ) against r²SCAN+rVV10": {"on_each_member's_sign": {"agree": 23, "disagree": 0}, "on_each_pair's_order": {"agree": 219, "disagree": 1, "too_close_to_tell": 33}, "mean_difference": 0.199, "mean_absolute_difference_as_percent_of_the_mean_size": 20.4, "mean_absolute_difference_in_changes_between_members_as_percent_of_their_mean_size": 21.4}, "rev-vdW-DF2 against r²SCAN+rVV10": {"on_each_member's_sign": {"agree": 23, "disagree": 0}, "on_each_pair's_order": {"agree": 222, "disagree": 0, "too_close_to_tell": 31}, "mean_difference": -0.00304, "mean_absolute_difference_as_percent_of_the_mean_size": 3.6, "mean_absolute_difference_in_changes_between_members_as_percent_of_their_mean_size": 14.6}, "ωB97M-V against r²SCAN+rVV10": {"on_each_member's_sign": {"agree": 23, "disagree": 0}, "on_each_pair's_order": {"agree": 223, "disagree": 0, "too_close_to_tell": 30}, "mean_difference": 0.177, "mean_absolute_difference_as_percent_of_the_mean_size": 18.1, "mean_absolute_difference_in_changes_between_members_as_percent_of_their_mean_size": 19.5}, "RPBE against r²SCAN+rVV10": {"on_each_member's_sign": {"agree": 23, "disagree": 0}, "on_each_pair's_order": {"agree": 216, "disagree": 5, "too_close_to_tell": 32}, "mean_difference": 0.4, "mean_absolute_difference_as_percent_of_the_mean_size": 40.9, "mean_absolute_difference_in_changes_between_members_as_percent_of_their_mean_size": 34.3}, "CCSD(T) on a cluster against r²SCAN+rVV10": {"on_each_member's_sign": {"agree": 11, "disagree": 0}, "on_each_pair's_order": {"agree": 53, "disagree": 0, "too_close_to_tell": 2}, "mean_difference": 0.313, "mean_absolute_difference_as_percent_of_the_mean_size": 32.4, "mean_absolute_difference_in_changes_between_members_as_percent_of_their_mean_size": 22.4}}}, {"quantity": "the adsorption energy, in eV", "methods_and_checks": [{"for": ["Si(100)-(2×1), with one F on each dimer atom; site 1; (*Si)₂(*SiF)SiF; bond to *Si (a back bond)", "Si(100)-(2×1), with one F on each dimer atom; site 1; (*Si)₂(*SiF)SiF; bond to *SiF (a dimer bond)", "Si(100)-(2×1), with one H on each dimer atom; site 1; (*Si)₂(*SiH)SiF; bond to *Si (a back bond)", "Si(100)-(2×1), with one H on each dimer atom; site 1; (*Si)₂(*SiH)SiF; bond to *SiH (a dimer bond)", "Si(111), with one F on each top Si atom; site 1; (*Si)₃SiF; bond to *Si (a back bond)", "Si(111), with one H on each top Si atom; site 1; (*Si)₃SiF; bond to *Si (a back bond)", "amorphous SiO₂ with 4.1 OH per nm²; site 1; (*O)₃SiF; bond to *O (a back bond)", "amorphous SiO₂ with 4.1 OH per nm²; site 3; (*O)₃SiF; bond to *O (a back bond)", "α-cristobalite SiO₂(101) with 4.9 single silanols per nm²; site 1; (*O)₃SiF; bond to *O (a back bond)", "β-Si₃N₄(0001) with 6.0 NH₂ and 6.0 NH per nm²; site 1; (*N)₂(*NH)SiF; bond to *N (a back bond)", "β-Si₃N₄(0001) with 6.0 NH₂ and 6.0 NH per nm²; site 1; (*N)₂(*NH)SiF; bond to *NH (a back bond)"], "about": "Plane-wave PAW DFT on slabs in the DFT code, with no zero-point terms. A learned potential proposed the structures, r²SCAN+rVV10 converged them, and any other method is a single point on those. Where 17 saddles from the same search were set against experiments, mostly for small molecules on silicon and metals, r²SCAN+rVV10's energy from the gas was off by 0.38 eV on average (70% of their mean size), and too low in 16. Against seven measured activation energies of eliminations from silanes, halodisilanes and germanes in the gas, r²SCAN+rVV10 with zero-point terms was off by 0.18 eV on average (8%), and missed our mark on the changes between like reactions (0.28 eV off, or about 100% of their mean size). On those molecules ωB97M-V (7%) and CCSD(T) (5%) met our marks. The highest step of one atom's removal didn't predict the measured activation energies of eight whole etches of Si and SiO₂, and missed our mark. Three of those, all by halogens or their atoms, had a stage for which no path to a stable product was found, and the other five were off by 0.8 eV on average (about 80%). RPBE has no dispersion term, so can put a state that dispersion binds, as it does a large adsorbed molecule, far too high. The methods' agreement is therefore also counted without it. A value “on a cluster” is a hybrid's on the slab, corrected to the named method on a cluster that is cut from it, and so isn't independent of that hybrid's."}, {"for": ["Si₀.₅Ge₀.₅(100)-(2×1), with one F on each dimer atom; site 1; (*Ge)₂(*SiF)GeF; bond to *Ge (a back bond)", "Si₀.₅Ge₀.₅(100)-(2×1), with one F on each dimer atom; site 1; (*Ge)₂(*SiF)GeF; bond to *SiF (a dimer bond)", "Si₀.₅Ge₀.₅(100)-(2×1), with one F on each dimer atom; site 2; (*Ge)(*GeF)(*Si)SiF; bond to *GeF (a dimer bond)", "Si₀.₅Ge₀.₅(100)-(2×1), with one F on each dimer atom; site 3; (*Si)₂(*SiF)GeF; bond to *Si (a back bond)", "Si₀.₅Ge₀.₅(100)-(2×1), with one F on each dimer atom; site 3; (*Si)₂(*SiF)GeF; bond to *SiF (a dimer bond)", "Si₀.₅Ge₀.₅(100)-(2×1), with one F on each dimer atom; site 4; (*Ge)₂(*GeF)SiF; bond to *GeF (a dimer bond)", "Si₀.₅Ge₀.₅(100)-(2×1), with one H on each dimer atom; site 1; (*Ge)₂(*SiH)GeF; bond to *Ge (a back bond)", "Si₀.₅Ge₀.₅(100)-(2×1), with one H on each dimer atom; site 1; (*Ge)₂(*SiH)GeF; bond to *SiH (a dimer bond)", "Si₀.₅Ge₀.₅(100)-(2×1), with one H on each dimer atom; site 2; (*Ge)(*GeH)(*Si)SiF; bond to *GeH (a dimer bond)", "Si₀.₅Ge₀.₅(100)-(2×1), with one H on each dimer atom; site 3; (*Si)₂(*SiH)GeF; bond to *Si (a back bond)", "Si₀.₅Ge₀.₅(100)-(2×1), with one H on each dimer atom; site 3; (*Si)₂(*SiH)GeF; bond to *SiH (a dimer bond)", "Si₀.₅Ge₀.₅(100)-(2×1), with one H on each dimer atom; site 4; (*Ge)₂(*GeH)SiF; bond to *GeH (a dimer bond)"], "about": "Plane-wave PAW DFT on slabs in the DFT code, with no zero-point terms. A learned potential proposed the structures, r²SCAN+rVV10 converged them, and any other method is a single point on those. Where 17 saddles from the same search were set against experiments, mostly for small molecules on silicon and metals, r²SCAN+rVV10's energy from the gas was off by 0.38 eV on average (70% of their mean size), and too low in 16. Against seven measured activation energies of eliminations from silanes, halodisilanes and germanes in the gas, r²SCAN+rVV10 with zero-point terms was off by 0.18 eV on average (8%), and missed our mark on the changes between like reactions (0.28 eV off, or about 100% of their mean size). On those molecules ωB97M-V (7%) and CCSD(T) (5%) met our marks. The highest step of one atom's removal didn't predict the measured activation energies of eight whole etches of Si and SiO₂, and missed our mark. Three of those, all by halogens or their atoms, had a stage for which no path to a stable product was found, and the other five were off by 0.8 eV on average (about 80%). RPBE has no dispersion term, so can put a state that dispersion binds, as it does a large adsorbed molecule, far too high. The methods' agreement is therefore also counted without it."}], "members": [{"member": "Si(100)-(2×1), with one F on each dimer atom; site 1; (*Si)₂(*SiF)SiF; bond to *Si (a back bond)", "r²SCAN+rVV10": -0.42, "CCSD(T) on a cluster": -0.37, "HSE06-D3(BJ)": -0.32, "rev-vdW-DF2": -0.34, "RPBE": -0.01, "ωB97M-V": -0.41}, {"member": "Si(100)-(2×1), with one F on each dimer atom; site 1; (*Si)₂(*SiF)SiF; bond to *SiF (a dimer bond)", "r²SCAN+rVV10": -0.42, "CCSD(T) on a cluster": -0.38, "HSE06-D3(BJ)": -0.32, "rev-vdW-DF2": -0.34, "RPBE": 0.0, "ωB97M-V": -0.41}, {"member": "Si(100)-(2×1), with one H on each dimer atom; site 1; (*Si)₂(*SiH)SiF; bond to *Si (a back bond)", "note": "Its own record lists a doubt.", "r²SCAN+rVV10": -0.39, "CCSD(T) on a cluster": -0.34, "HSE06-D3(BJ)": -0.33, "rev-vdW-DF2": -0.34, "RPBE": -0.07, "ωB97M-V": -0.38}, {"member": "Si(100)-(2×1), with one H on each dimer atom; site 1; (*Si)₂(*SiH)SiF; bond to *SiH (a dimer bond)", "note": "Its own record lists a doubt.", "r²SCAN+rVV10": -0.39, "CCSD(T) on a cluster": -0.35, "HSE06-D3(BJ)": -0.33, "rev-vdW-DF2": -0.34, "RPBE": -0.07, "ωB97M-V": -0.38}, {"member": "Si(111), with one F on each top Si atom; site 1; (*Si)₃SiF; bond to *Si (a back bond)", "note": "Its own record lists a doubt.", "r²SCAN+rVV10": -0.17, "CCSD(T) on a cluster": -0.1, "HSE06-D3(BJ)": -0.08, "rev-vdW-DF2": -0.09, "RPBE": 0.16, "ωB97M-V": -0.13}, {"member": "Si(111), with one H on each top Si atom; site 1; (*Si)₃SiF; bond to *Si (a back bond)", "r²SCAN+rVV10": -0.29, "CCSD(T) on a cluster": -0.26, "HSE06-D3(BJ)": -0.27, "rev-vdW-DF2": -0.27, "RPBE": -0.09, "ωB97M-V": -0.27}, {"member": "Si₀.₅Ge₀.₅(100)-(2×1), with one F on each dimer atom; site 1; (*Ge)₂(*SiF)GeF; bond to *Ge (a back bond)", "note": "Its own record lists a doubt.", "r²SCAN+rVV10": -0.58, "HSE06-D3(BJ)": -0.47, "rev-vdW-DF2": -0.49, "RPBE": -0.13, "ωB97M-V": -0.56}, {"member": "Si₀.₅Ge₀.₅(100)-(2×1), with one F on each dimer atom; site 1; (*Ge)₂(*SiF)GeF; bond to *SiF (a dimer bond)", "note": "Its own record lists a doubt.", "r²SCAN+rVV10": -0.58, "HSE06-D3(BJ)": -0.47, "rev-vdW-DF2": -0.49, "RPBE": -0.13, "ωB97M-V": -0.56}, {"member": "Si₀.₅Ge₀.₅(100)-(2×1), with one F on each dimer atom; site 2; (*Ge)(*GeF)(*Si)SiF; bond to *GeF (a dimer bond)", "note": "Its own record lists a doubt.", "r²SCAN+rVV10": -0.58, "HSE06-D3(BJ)": -0.47, "rev-vdW-DF2": -0.49, "RPBE": -0.12, "ωB97M-V": -0.57}, {"member": "Si₀.₅Ge₀.₅(100)-(2×1), with one F on each dimer atom; site 3; (*Si)₂(*SiF)GeF; bond to *Si (a back bond)", "note": "Its own record lists a doubt.", "r²SCAN+rVV10": -0.58, "HSE06-D3(BJ)": -0.46, "rev-vdW-DF2": -0.49, "RPBE": -0.11, "ωB97M-V": -0.57}, {"member": "Si₀.₅Ge₀.₅(100)-(2×1), with one F on each dimer atom; site 3; (*Si)₂(*SiF)GeF; bond to *SiF (a dimer bond)", "note": "Its own record lists a doubt.", "r²SCAN+rVV10": -0.58, "HSE06-D3(BJ)": -0.46, "rev-vdW-DF2": -0.49, "RPBE": -0.11, "ωB97M-V": -0.56}, {"member": "Si₀.₅Ge₀.₅(100)-(2×1), with one F on each dimer atom; site 4; (*Ge)₂(*GeF)SiF; bond to *GeF (a dimer bond)", "note": "Its own record lists a doubt.", "r²SCAN+rVV10": -0.58, "HSE06-D3(BJ)": -0.47, "rev-vdW-DF2": -0.49, "RPBE": -0.12, "ωB97M-V": -0.57}, {"member": "Si₀.₅Ge₀.₅(100)-(2×1), with one H on each dimer atom; site 1; (*Ge)₂(*SiH)GeF; bond to *Ge (a back bond)", "note": "Its own record lists a doubt.", "r²SCAN+rVV10": -0.55, "HSE06-D3(BJ)": -0.48, "rev-vdW-DF2": -0.5, "RPBE": -0.2, "ωB97M-V": -0.53}, {"member": "Si₀.₅Ge₀.₅(100)-(2×1), with one H on each dimer atom; site 1; (*Ge)₂(*SiH)GeF; bond to *SiH (a dimer bond)", "note": "Its own record lists a doubt.", "r²SCAN+rVV10": -0.55, "HSE06-D3(BJ)": -0.48, "rev-vdW-DF2": -0.5, "RPBE": -0.2, "ωB97M-V": -0.53}, {"member": "Si₀.₅Ge₀.₅(100)-(2×1), with one H on each dimer atom; site 2; (*Ge)(*GeH)(*Si)SiF; bond to *GeH (a dimer bond)", "note": "Its own record lists a doubt.", "r²SCAN+rVV10": -0.39, "HSE06-D3(BJ)": -0.33, "rev-vdW-DF2": -0.33, "RPBE": -0.06, "ωB97M-V": -0.38}, {"member": "Si₀.₅Ge₀.₅(100)-(2×1), with one H on each dimer atom; site 3; (*Si)₂(*SiH)GeF; bond to *Si (a back bond)", "note": "Its own record lists a doubt.", "r²SCAN+rVV10": -0.56, "HSE06-D3(BJ)": -0.49, "rev-vdW-DF2": -0.51, "RPBE": -0.19, "ωB97M-V": -0.55}, {"member": "Si₀.₅Ge₀.₅(100)-(2×1), with one H on each dimer atom; site 3; (*Si)₂(*SiH)GeF; bond to *SiH (a dimer bond)", "note": "Its own record lists a doubt.", "r²SCAN+rVV10": -0.56, "HSE06-D3(BJ)": -0.49, "rev-vdW-DF2": -0.51, "RPBE": -0.2, "ωB97M-V": -0.55}, {"member": "Si₀.₅Ge₀.₅(100)-(2×1), with one H on each dimer atom; site 4; (*Ge)₂(*GeH)SiF; bond to *GeH (a dimer bond)", "note": "Its own record lists a doubt.", "r²SCAN+rVV10": -0.38, "HSE06-D3(BJ)": -0.32, "rev-vdW-DF2": -0.33, "RPBE": -0.07, "ωB97M-V": -0.36}, {"member": "amorphous SiO₂ with 4.1 OH per nm²; site 1; (*O)₃SiF; bond to *O (a back bond)", "note": "Its own record lists a doubt. It counts from a form of the surface 0.24 eV below the prepared one.", "r²SCAN+rVV10": -0.65, "CCSD(T) on a cluster": -0.5, "HSE06-D3(BJ)": -0.53, "rev-vdW-DF2": -0.53, "RPBE": -0.17, "ωB97M-V": -0.53}, {"member": "amorphous SiO₂ with 4.1 OH per nm²; site 3; (*O)₃SiF; bond to *O (a back bond)", "note": "Its own record lists a doubt.", "r²SCAN+rVV10": -0.69, "CCSD(T) on a cluster": -0.61, "HSE06-D3(BJ)": -0.59, "rev-vdW-DF2": -0.59, "RPBE": -0.29, "ωB97M-V": -0.62}, {"member": "α-cristobalite SiO₂(101) with 4.9 single silanols per nm²; site 1; (*O)₃SiF; bond to *O (a back bond)", "r²SCAN+rVV10": -0.67, "CCSD(T) on a cluster": -0.6, "HSE06-D3(BJ)": -0.62, "rev-vdW-DF2": -0.62, "RPBE": -0.36, "ωB97M-V": -0.61}, {"member": "β-Si₃N₄(0001) with 6.0 NH₂ and 6.0 NH per nm²; site 1; (*N)₂(*NH)SiF; bond to *N (a back bond)", "note": "Its own record lists a doubt.", "r²SCAN+rVV10": -0.82, "CCSD(T) on a cluster": -0.64, "HSE06-D3(BJ)": -0.71, "rev-vdW-DF2": -0.74, "RPBE": -0.4, "ωB97M-V": -0.66}, {"member": "β-Si₃N₄(0001) with 6.0 NH₂ and 6.0 NH per nm²; site 1; (*N)₂(*NH)SiF; bond to *NH (a back bond)", "note": "Its own record lists a doubt. The bond may stay as a dative one, so this is an addition across it.", "r²SCAN+rVV10": -0.82, "CCSD(T) on a cluster": -0.64, "HSE06-D3(BJ)": -0.71, "rev-vdW-DF2": -0.74, "RPBE": -0.4, "ωB97M-V": -0.66}], "agreement": {"margin": 0.03, "all methods but CCSD(T) on a cluster and RPBE": {"on_each_member's_sign": {"agree": 23, "disagree": 0}, "on_each_pair's_order": {"agree": 180, "disagree": 3, "too_close_to_tell": 70}}, "all methods": {"on_each_member's_sign": {"agree": 20, "disagree": 1, "too_close_to_tell": 2}, "on_each_pair's_order": {"agree": 168, "disagree": 14, "too_close_to_tell": 71}}, "HSE06-D3(BJ) against r²SCAN+rVV10": {"on_each_member's_sign": {"agree": 23, "disagree": 0}, "on_each_pair's_order": {"agree": 190, "disagree": 0, "too_close_to_tell": 63}, "mean_difference": 0.087, "mean_absolute_difference_as_percent_of_the_mean_size": 16.4, "mean_absolute_difference_in_changes_between_members_as_percent_of_their_mean_size": 17.9}, "rev-vdW-DF2 against r²SCAN+rVV10": {"on_each_member's_sign": {"agree": 23, "disagree": 0}, "on_each_pair's_order": {"agree": 186, "disagree": 0, "too_close_to_tell": 67}, "mean_difference": 0.0713, "mean_absolute_difference_as_percent_of_the_mean_size": 13.4, "mean_absolute_difference_in_changes_between_members_as_percent_of_their_mean_size": 14.9}, "ωB97M-V against r²SCAN+rVV10": {"on_each_member's_sign": {"agree": 23, "disagree": 0}, "on_each_pair's_order": {"agree": 182, "disagree": 3, "too_close_to_tell": 68}, "mean_difference": 0.037, "mean_absolute_difference_as_percent_of_the_mean_size": 7.0, "mean_absolute_difference_in_changes_between_members_as_percent_of_their_mean_size": 24.0}, "RPBE against r²SCAN+rVV10": {"on_each_member's_sign": {"agree": 20, "disagree": 1, "too_close_to_tell": 2}, "on_each_pair's_order": {"agree": 176, "disagree": 4, "too_close_to_tell": 73}, "mean_difference": 0.385, "mean_absolute_difference_as_percent_of_the_mean_size": 72.6, "mean_absolute_difference_in_changes_between_members_as_percent_of_their_mean_size": 46.2}, "CCSD(T) on a cluster against r²SCAN+rVV10": {"on_each_member's_sign": {"agree": 11, "disagree": 0}, "on_each_pair's_order": {"agree": 44, "disagree": 0, "too_close_to_tell": 11}, "mean_difference": 0.0855, "mean_absolute_difference_as_percent_of_the_mean_size": 16.4, "mean_absolute_difference_in_changes_between_members_as_percent_of_their_mean_size": 24.4}}}, {"quantity": "the reaction energy, in eV", "methods_and_checks": [{"for": ["Si(100)-(2×1), with one F on each dimer atom; site 1; (*Si)₂(*SiF)SiF; bond to *Si (a back bond)", "Si(100)-(2×1), with one F on each dimer atom; site 1; (*Si)₂(*SiF)SiF; bond to *SiF (a dimer bond)", "Si(100)-(2×1), with one H on each dimer atom; site 1; (*Si)₂(*SiH)SiF; bond to *Si (a back bond)", "Si(100)-(2×1), with one H on each dimer atom; site 1; (*Si)₂(*SiH)SiF; bond to *SiH (a dimer bond)", "Si(111), with one F on each top Si atom; site 1; (*Si)₃SiF; bond to *Si (a back bond)", "Si(111), with one H on each top Si atom; site 1; (*Si)₃SiF; bond to *Si (a back bond)", "amorphous SiO₂ with 4.1 OH per nm²; site 1; (*O)₃SiF; bond to *O (a back bond)", "amorphous SiO₂ with 4.1 OH per nm²; site 3; (*O)₃SiF; bond to *O (a back bond)", "α-cristobalite SiO₂(101) with 4.9 single silanols per nm²; site 1; (*O)₃SiF; bond to *O (a back bond)", "β-Si₃N₄(0001) with 6.0 NH₂ and 6.0 NH per nm²; site 1; (*N)₂(*NH)SiF; bond to *N (a back bond)", "β-Si₃N₄(0001) with 6.0 NH₂ and 6.0 NH per nm²; site 1; (*N)₂(*NH)SiF; bond to *NH (a back bond)"], "about": "Plane-wave PAW DFT on slabs in the DFT code, with no zero-point terms. A learned potential proposed the structures, r²SCAN+rVV10 converged them, and any other method is a single point on those. Where 17 saddles from the same search were set against experiments, mostly for small molecules on silicon and metals, r²SCAN+rVV10's energy from the gas was off by 0.38 eV on average (70% of their mean size), and too low in 16. Against seven measured activation energies of eliminations from silanes, halodisilanes and germanes in the gas, r²SCAN+rVV10 with zero-point terms was off by 0.18 eV on average (8%), and missed our mark on the changes between like reactions (0.28 eV off, or about 100% of their mean size). On those molecules ωB97M-V (7%) and CCSD(T) (5%) met our marks. The highest step of one atom's removal didn't predict the measured activation energies of eight whole etches of Si and SiO₂, and missed our mark. Three of those, all by halogens or their atoms, had a stage for which no path to a stable product was found, and the other five were off by 0.8 eV on average (about 80%). RPBE has no dispersion term, so can put a state that dispersion binds, as it does a large adsorbed molecule, far too high. The methods' agreement is therefore also counted without it. A value “on a cluster” is a hybrid's on the slab, corrected to the named method on a cluster that is cut from it, and so isn't independent of that hybrid's."}, {"for": ["Si₀.₅Ge₀.₅(100)-(2×1), with one F on each dimer atom; site 1; (*Ge)₂(*SiF)GeF; bond to *Ge (a back bond)", "Si₀.₅Ge₀.₅(100)-(2×1), with one F on each dimer atom; site 1; (*Ge)₂(*SiF)GeF; bond to *SiF (a dimer bond)", "Si₀.₅Ge₀.₅(100)-(2×1), with one F on each dimer atom; site 2; (*Ge)(*GeF)(*Si)SiF; bond to *GeF (a dimer bond)", "Si₀.₅Ge₀.₅(100)-(2×1), with one F on each dimer atom; site 3; (*Si)₂(*SiF)GeF; bond to *Si (a back bond)", "Si₀.₅Ge₀.₅(100)-(2×1), with one F on each dimer atom; site 3; (*Si)₂(*SiF)GeF; bond to *SiF (a dimer bond)", "Si₀.₅Ge₀.₅(100)-(2×1), with one F on each dimer atom; site 4; (*Ge)₂(*GeF)SiF; bond to *GeF (a dimer bond)", "Si₀.₅Ge₀.₅(100)-(2×1), with one H on each dimer atom; site 1; (*Ge)₂(*SiH)GeF; bond to *Ge (a back bond)", "Si₀.₅Ge₀.₅(100)-(2×1), with one H on each dimer atom; site 1; (*Ge)₂(*SiH)GeF; bond to *SiH (a dimer bond)", "Si₀.₅Ge₀.₅(100)-(2×1), with one H on each dimer atom; site 2; (*Ge)(*GeH)(*Si)SiF; bond to *GeH (a dimer bond)", "Si₀.₅Ge₀.₅(100)-(2×1), with one H on each dimer atom; site 3; (*Si)₂(*SiH)GeF; bond to *Si (a back bond)", "Si₀.₅Ge₀.₅(100)-(2×1), with one H on each dimer atom; site 3; (*Si)₂(*SiH)GeF; bond to *SiH (a dimer bond)", "Si₀.₅Ge₀.₅(100)-(2×1), with one H on each dimer atom; site 4; (*Ge)₂(*GeH)SiF; bond to *GeH (a dimer bond)"], "about": "Plane-wave PAW DFT on slabs in the DFT code, with no zero-point terms. A learned potential proposed the structures, r²SCAN+rVV10 converged them, and any other method is a single point on those. Where 17 saddles from the same search were set against experiments, mostly for small molecules on silicon and metals, r²SCAN+rVV10's energy from the gas was off by 0.38 eV on average (70% of their mean size), and too low in 16. Against seven measured activation energies of eliminations from silanes, halodisilanes and germanes in the gas, r²SCAN+rVV10 with zero-point terms was off by 0.18 eV on average (8%), and missed our mark on the changes between like reactions (0.28 eV off, or about 100% of their mean size). On those molecules ωB97M-V (7%) and CCSD(T) (5%) met our marks. The highest step of one atom's removal didn't predict the measured activation energies of eight whole etches of Si and SiO₂, and missed our mark. Three of those, all by halogens or their atoms, had a stage for which no path to a stable product was found, and the other five were off by 0.8 eV on average (about 80%). RPBE has no dispersion term, so can put a state that dispersion binds, as it does a large adsorbed molecule, far too high. The methods' agreement is therefore also counted without it."}], "members": [{"member": "Si(100)-(2×1), with one F on each dimer atom; site 1; (*Si)₂(*SiF)SiF; bond to *Si (a back bond)", "r²SCAN+rVV10": -0.83, "CCSD(T) on a cluster": -0.73, "HSE06-D3(BJ)": -0.56, "rev-vdW-DF2": -0.67, "RPBE": -0.23, "ωB97M-V": -0.83}, {"member": "Si(100)-(2×1), with one F on each dimer atom; site 1; (*Si)₂(*SiF)SiF; bond to *SiF (a dimer bond)", "r²SCAN+rVV10": -1.69, "CCSD(T) on a cluster": -1.66, "HSE06-D3(BJ)": -1.41, "rev-vdW-DF2": -1.47, "RPBE": -0.91, "ωB97M-V": -1.73}, {"member": "Si(100)-(2×1), with one H on each dimer atom; site 1; (*Si)₂(*SiH)SiF; bond to *Si (a back bond)", "note": "Its own record lists a doubt.", "r²SCAN+rVV10": -0.87, "CCSD(T) on a cluster": -0.79, "HSE06-D3(BJ)": -0.64, "rev-vdW-DF2": -0.74, "RPBE": -0.33, "ωB97M-V": -0.89}, {"member": "Si(100)-(2×1), with one H on each dimer atom; site 1; (*Si)₂(*SiH)SiF; bond to *SiH (a dimer bond)", "note": "Its own record lists a doubt.", "r²SCAN+rVV10": -1.59, "CCSD(T) on a cluster": -1.57, "HSE06-D3(BJ)": -1.38, "rev-vdW-DF2": -1.43, "RPBE": -0.97, "ωB97M-V": -1.64}, {"member": "Si(111), with one F on each top Si atom; site 1; (*Si)₃SiF; bond to *Si (a back bond)", "note": "Its own record lists a doubt.", "r²SCAN+rVV10": -0.58, "CCSD(T) on a cluster": -0.46, "HSE06-D3(BJ)": -0.31, "rev-vdW-DF2": -0.4, "RPBE": 0.1, "ωB97M-V": -0.57}, {"member": "Si(111), with one H on each top Si atom; site 1; (*Si)₃SiF; bond to *Si (a back bond)", "r²SCAN+rVV10": -0.65, "CCSD(T) on a cluster": -0.55, "HSE06-D3(BJ)": -0.42, "rev-vdW-DF2": -0.51, "RPBE": -0.04, "ωB97M-V": -0.66}, {"member": "Si₀.₅Ge₀.₅(100)-(2×1), with one F on each dimer atom; site 1; (*Ge)₂(*SiF)GeF; bond to *Ge (a back bond)", "note": "Its own record lists a doubt.", "r²SCAN+rVV10": 0.02, "HSE06-D3(BJ)": 0.3, "rev-vdW-DF2": 0.14, "RPBE": 0.49, "ωB97M-V": 0.1}, {"member": "Si₀.₅Ge₀.₅(100)-(2×1), with one F on each dimer atom; site 1; (*Ge)₂(*SiF)GeF; bond to *SiF (a dimer bond)", "note": "Its own record lists a doubt.", "r²SCAN+rVV10": -0.91, "HSE06-D3(BJ)": -0.64, "rev-vdW-DF2": -0.72, "RPBE": -0.21, "ωB97M-V": -0.93}, {"member": "Si₀.₅Ge₀.₅(100)-(2×1), with one F on each dimer atom; site 2; (*Ge)(*GeF)(*Si)SiF; bond to *GeF (a dimer bond)", "note": "Its own record lists a doubt.", "r²SCAN+rVV10": -1.78, "HSE06-D3(BJ)": -1.51, "rev-vdW-DF2": -1.53, "RPBE": -0.96, "ωB97M-V": -1.86}, {"member": "Si₀.₅Ge₀.₅(100)-(2×1), with one F on each dimer atom; site 3; (*Si)₂(*SiF)GeF; bond to *Si (a back bond)", "note": "Its own record lists a doubt.", "r²SCAN+rVV10": -0.04, "HSE06-D3(BJ)": 0.23, "rev-vdW-DF2": 0.07, "RPBE": 0.45, "ωB97M-V": 0.01}, {"member": "Si₀.₅Ge₀.₅(100)-(2×1), with one F on each dimer atom; site 3; (*Si)₂(*SiF)GeF; bond to *SiF (a dimer bond)", "note": "Its own record lists a doubt.", "r²SCAN+rVV10": -0.87, "HSE06-D3(BJ)": -0.6, "rev-vdW-DF2": -0.68, "RPBE": -0.18, "ωB97M-V": -0.89}, {"member": "Si₀.₅Ge₀.₅(100)-(2×1), with one F on each dimer atom; site 4; (*Ge)₂(*GeF)SiF; bond to *GeF (a dimer bond)", "note": "Its own record lists a doubt.", "r²SCAN+rVV10": -1.74, "HSE06-D3(BJ)": -1.46, "rev-vdW-DF2": -1.49, "RPBE": -0.92, "ωB97M-V": -1.81}, {"member": "Si₀.₅Ge₀.₅(100)-(2×1), with one H on each dimer atom; site 1; (*Ge)₂(*SiH)GeF; bond to *Ge (a back bond)", "note": "Its own record lists a doubt.", "r²SCAN+rVV10": -0.07, "HSE06-D3(BJ)": 0.16, "rev-vdW-DF2": 0.02, "RPBE": 0.35, "ωB97M-V": -0.02}, {"member": "Si₀.₅Ge₀.₅(100)-(2×1), with one H on each dimer atom; site 1; (*Ge)₂(*SiH)GeF; bond to *SiH (a dimer bond)", "note": "Its own record lists a doubt.", "r²SCAN+rVV10": -0.82, "HSE06-D3(BJ)": -0.61, "rev-vdW-DF2": -0.69, "RPBE": -0.28, "ωB97M-V": -0.85}, {"member": "Si₀.₅Ge₀.₅(100)-(2×1), with one H on each dimer atom; site 2; (*Ge)(*GeH)(*Si)SiF; bond to *GeH (a dimer bond)", "note": "Its own record lists a doubt.", "r²SCAN+rVV10": -1.53, "HSE06-D3(BJ)": -1.34, "rev-vdW-DF2": -1.35, "RPBE": -0.93, "ωB97M-V": -1.57}, {"member": "Si₀.₅Ge₀.₅(100)-(2×1), with one H on each dimer atom; site 3; (*Si)₂(*SiH)GeF; bond to *Si (a back bond)", "note": "Its own record lists a doubt.", "r²SCAN+rVV10": -0.15, "HSE06-D3(BJ)": 0.08, "rev-vdW-DF2": -0.06, "RPBE": 0.29, "ωB97M-V": -0.12}, {"member": "Si₀.₅Ge₀.₅(100)-(2×1), with one H on each dimer atom; site 3; (*Si)₂(*SiH)GeF; bond to *SiH (a dimer bond)", "note": "Its own record lists a doubt.", "r²SCAN+rVV10": -0.77, "HSE06-D3(BJ)": -0.57, "rev-vdW-DF2": -0.64, "RPBE": -0.23, "ωB97M-V": -0.8}, {"member": "Si₀.₅Ge₀.₅(100)-(2×1), with one H on each dimer atom; site 4; (*Ge)₂(*GeH)SiF; bond to *GeH (a dimer bond)", "note": "Its own record lists a doubt.", "r²SCAN+rVV10": -1.48, "HSE06-D3(BJ)": -1.28, "rev-vdW-DF2": -1.29, "RPBE": -0.87, "ωB97M-V": -1.52}, {"member": "amorphous SiO₂ with 4.1 OH per nm²; site 1; (*O)₃SiF; bond to *O (a back bond)", "note": "Its own record lists a doubt. It counts from a form of the surface 0.24 eV below the prepared one.", "r²SCAN+rVV10": -1.38, "CCSD(T) on a cluster": -1.32, "HSE06-D3(BJ)": -1.3, "rev-vdW-DF2": -1.3, "RPBE": -1.24, "ωB97M-V": -1.32}, {"member": "amorphous SiO₂ with 4.1 OH per nm²; site 3; (*O)₃SiF; bond to *O (a back bond)", "note": "Its own record lists a doubt. It's to the lowest product found, which is at another bond or site than the path. The path's own is -1.13 eV in r²SCAN+rVV10.", "r²SCAN+rVV10": -1.66, "CCSD(T) on a cluster": -1.59, "HSE06-D3(BJ)": -1.54, "rev-vdW-DF2": -1.53, "RPBE": -1.3, "ωB97M-V": -1.61}, {"member": "α-cristobalite SiO₂(101) with 4.9 single silanols per nm²; site 1; (*O)₃SiF; bond to *O (a back bond)", "note": "It's to the lowest product found, which is at another bond or site than the path. The path's own is +0.05 eV in r²SCAN+rVV10.", "r²SCAN+rVV10": -0.47, "CCSD(T) on a cluster": -0.36, "HSE06-D3(BJ)": -0.32, "rev-vdW-DF2": -0.35, "RPBE": -0.06, "ωB97M-V": -0.41}, {"member": "β-Si₃N₄(0001) with 6.0 NH₂ and 6.0 NH per nm²; site 1; (*N)₂(*NH)SiF; bond to *N (a back bond)", "note": "Its own record lists a doubt. It's to the lowest product found, which is at another bond or site than the path. The path's own is +0.01 eV in r²SCAN+rVV10. ", "r²SCAN+rVV10": -0.34, "CCSD(T) on a cluster": -0.2, "HSE06-D3(BJ)": -0.13, "rev-vdW-DF2": -0.18, "RPBE": 0.13, "ωB97M-V": -0.24}, {"member": "β-Si₃N₄(0001) with 6.0 NH₂ and 6.0 NH per nm²; site 1; (*N)₂(*NH)SiF; bond to *NH (a back bond)", "note": "Its own record lists a doubt. The bond may stay as a dative one, so this is an addition across it. It's to the lowest product found. The path's own is +0.11 eV in r²SCAN+rVV10.", "r²SCAN+rVV10": 0.05, "CCSD(T) on a cluster": 0.27, "HSE06-D3(BJ)": 0.2, "rev-vdW-DF2": 0.16, "RPBE": 0.65, "ωB97M-V": 0.21}], "agreement": {"margin": 0.03, "all methods but CCSD(T) on a cluster and RPBE": {"on_each_member's_sign": {"agree": 19, "disagree": 3, "too_close_to_tell": 1}, "on_each_pair's_order": {"agree": 233, "disagree": 3, "too_close_to_tell": 17}}, "all methods": {"on_each_member's_sign": {"agree": 17, "disagree": 5, "too_close_to_tell": 1}, "on_each_pair's_order": {"agree": 218, "disagree": 18, "too_close_to_tell": 17}}, "HSE06-D3(BJ) against r²SCAN+rVV10": {"on_each_member's_sign": {"agree": 19, "disagree": 3, "too_close_to_tell": 1}, "on_each_pair's_order": {"agree": 236, "disagree": 1, "too_close_to_tell": 16}, "mean_difference": 0.222, "mean_absolute_difference_as_percent_of_the_mean_size": 25.1, "mean_absolute_difference_in_changes_between_members_as_percent_of_their_mean_size": 8.4}, "rev-vdW-DF2 against r²SCAN+rVV10": {"on_each_member's_sign": {"agree": 20, "disagree": 1, "too_close_to_tell": 2}, "on_each_pair's_order": {"agree": 239, "disagree": 1, "too_close_to_tell": 13}, "mean_difference": 0.153, "mean_absolute_difference_as_percent_of_the_mean_size": 17.3, "mean_absolute_difference_in_changes_between_members_as_percent_of_their_mean_size": 7.6}, "ωB97M-V against r²SCAN+rVV10": {"on_each_member's_sign": {"agree": 20, "disagree": 0, "too_close_to_tell": 3}, "on_each_pair's_order": {"agree": 246, "disagree": 0, "too_close_to_tell": 7}, "mean_difference": 0.0087, "mean_absolute_difference_as_percent_of_the_mean_size": 5.4, "mean_absolute_difference_in_changes_between_members_as_percent_of_their_mean_size": 9.3}, "RPBE against r²SCAN+rVV10": {"on_each_member's_sign": {"agree": 17, "disagree": 5, "too_close_to_tell": 1}, "on_each_pair's_order": {"agree": 221, "disagree": 16, "too_close_to_tell": 16}, "mean_difference": 0.563, "mean_absolute_difference_as_percent_of_the_mean_size": 63.8, "mean_absolute_difference_in_changes_between_members_as_percent_of_their_mean_size": 24.3}, "CCSD(T) on a cluster against r²SCAN+rVV10": {"on_each_member's_sign": {"agree": 11, "disagree": 0}, "on_each_pair's_order": {"agree": 53, "disagree": 0, "too_close_to_tell": 2}, "mean_difference": 0.0955, "mean_absolute_difference_as_percent_of_the_mean_size": 10.4, "mean_absolute_difference_in_changes_between_members_as_percent_of_their_mean_size": 9.0}}}]}